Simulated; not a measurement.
{"formula": "Ba4Sb2SiSe11", "space_group": "Cmc2_1", "property": "band gap", "method": {"name": "HSE06, without phonons or spin–orbit coupling, but for the values that name the coupling", "program": "dft", "known_error": "In our tests on 150 semiconductors to which it gave 1 to 4 eV, HSE06 missed the measured gap by 0.3 eV on average, and was up to about 1 eV too narrow in ionic ones."}, "notes": ["HSE06's band edges were sought on its k-mesh, at points where the ground state's bands lie at or near their edges, and where its own levels pointed to a narrower gap. So a place that symmetry doesn't fix is usually taken from those bands, and is only rough.", "Coordinates of k are in the reciprocal axes of the conventional cell."], "structure": {"cell": {"a": 9.426, "b": 25.614, "c": 8.781}, "sites": [["Ba", "8b", 0.2456, 0.0384, 0], ["Ba", "8b", 0.247, 0.2904, 0.2633], ["Sb", "4a", 0, 0.1489, 0.3315], ["Sb", "4a", 0, 0.3551, 0.8311], ["Si", "4a", 0, 0.4206, 0.1725], ["Se", "4a", 0, 0.0299, 0.2838], ["Se", "4a", 0, 0.0538, 0.6553], ["Se", "4a", 0, 0.1162, 0.8557], ["Se", "4a", 0, 0.2335, 0.4911], ["Se", "4a", 0, 0.268, 0.9726], ["Se", "4a", 0, 0.3753, 0.3922], ["Se", "4a", 0, 0.4941, 0.7445], ["Se", "8b", 0.191, 0.4003, 0.0245], ["Se", "8b", 0.2179, 0.164, 0.1578]], "relaxed_in": "r²SCAN+rVV10", "starting_structure": "a calculated one from the Materials Project"}, "values": {"band_gap_eV": 1.72, "gap_type": "indirect", "valence_top_at": "Γ", "conduction_bottom_at": "near k = (0, 0, 0.47)", "least_direct_gap_eV": 1.78, "least_direct_gap_at": "zone-boundary point k = (0, 1, 0)", "band_gap_with_spin_orbit_eV": 1.72}, "measured": ["Measured: band gap 1.43 eV (orthorhombic)."], "ground_state": {"method": "r²SCAN+rVV10", "program": "dft", "energy_above_hull_meV_per_atom": 0, "band_gap_eV": 1.22, "band_gap_with_spin_orbit_eV": 1.21, "magnetic_order": "none"}, "notes_on_the_results": {"notes": ["HSE06 with spin–orbit coupling gave no result. By the plan of the DFT code, the quick way to the hybrid's levels with spin–orbit coupling needs more memory than this cell's run had here, and no run with more gave a result. Another build or program may need far less.", "Spin–orbit coupling doesn't change the gap in r²SCAN on this structure, and so is taken not to change HSE06's."]}, "run_times": {"this_property": ["HSE06 single point with band energies, 2 runs (36 atoms): 1.7 min (6 k-points, bands at 2 k-points) and 2.8 min (9 k-points, bands at 7 k-points) on 32 vCPUs (AMD EPYC).", "The DFT code, check of an input that wasn't run, unfinished: 47 s on 32 vCPUs (Intel Xeon).", "r²SCAN single point (36 atoms, 15 k-points): 52 s on 4 vCPUs (AMD EPYC).", "r²SCAN single point (36 atoms, 36 k-points): 36 s on 16 vCPUs (AMD EPYC).", "r²SCAN single point with band energies, 5 runs (36 atoms, 15 k-points): from 24 s (bands at 4 k-points) to 99 s (bands at 16 k-points) on 16 vCPUs (AMD EPYC), summing to 5.7 min.", "r²SCAN+SOC single point with band energies (36 atoms, 15 k-points, with a search for the band edges over many further k-points): 9.2 min on 16 vCPUs (AMD EPYC).", "Together these used 7.0 vCPU-hours.", "Of these, the runs added for a study of the band edges with spin–orbit coupling (methods run: r²SCAN, r²SCAN+SOC) used 4.2 vCPU-hours.", "A calculation may also rest on runs that weren't added for it."]}}